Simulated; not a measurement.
{"property": "binding of a point defect to a dislocation", "host": "Si", "host_structure": "diamond-cubic", "dislocation": "Lomer edge dislocation", "burgers_vector": "1/2⟨110⟩, 3.85 Å long", "line": "⟨110⟩", "glide_plane": "{001}", "form": "5/7 ring (rings as seen along the line)", "defect": "interstitial K", "series": ["Interstitials at the Lomer edge dislocation in Si, by defect", "Interstitial K at the dislocations of Si, by dislocation", "Interstitial K at the Lomer edge dislocation in diamond-cubic elements, by host"], "definition": "The defect's energy in the perfect crystal less that at its best place found at the core, each over the same cell without it, so that a positive value means attraction. The defect is defined by the atoms added and removed, and may take any shape. The main value has the Fermi level at the middle of each method's own gap, and on each side the charge that HSE06 makes stable there, among those found. The cores' own bands keep their filling.", "cell": "A periodic cell of 560 atoms, 15.4 Å long along the line, has two straight dislocations of opposite sign. Each lies 19 Å from the nearest other, and the cell was strained to cancel its mean stress, except along the line. One dislocation takes the defect.", "method": "Plane-wave PAW DFT in our DFT code, at 0 K, with no vibrations or spin–orbit coupling. Every run has a cutoff of 330 eV (the middle of its fade, and below the program's default for many elements) and Gaussian smearing of 0.01 eV. r²SCAN relaxed the structures, at its own lattice. The values in HSE06 and a dielectric-dependent r²SCAN hybrid (8.5% exact exchange, which is 1/ε∞ in r²SCAN) are single points on those. Each supercell's energy follows our DFT code's search for lower electronic states, magnetic ones included. The reference is a perfect supercell of 576 atoms with the same length along the line. Forces are under 0.02 eV/Å, at the k-point (¼, ¼, ¼). Charged cells have Kumagai and Oba's correction, with r²SCAN's static permittivity (a mean of 11.7), and the two cells are aligned by the potential at the atoms farthest from the cores. A charge counts only where our own test finds its carriers bound to the defect, and not spread through the cell or along a core. A carrier that only a hybrid's own relaxation would trap is missed.", "search": "At the core the learned potential PET-MAD made 96 relaxations, from unlike hollows and other places and from random leaps. At each charge of the main search another learned potential relaxed 76 starts. In 56 more in all, the interstitial had changed places with a near atom. DFT relaxed 8 structures: the lowest of those, and at other charges its own lowest. The perfect crystal was searched likewise, with 13 in DFT.", "known_errors": "This kind of calculation missed its small check against measurements. In Si, r²SCAN binds neutral O 44% and neutral B 90% more strongly than measured, and neutral Au 53% more weakly, though measurements average over sites. A weaker check of sites, mostly against images of nitride alloys, passed with 9 of 10: in eight cases in GaN, AlN and diamond (four from one experiment) r²SCAN puts the solute on the observed side of the core, as its size alone would, and in GaN it picks the dislocation that gathers more Al, but not the one that gathers more Mg. Binding energies in other hosts, and the charge levels, are unchecked. In 15 repeats, a cell with 1.8 times the atoms changed r²SCAN's binding by 0.025 eV (3%) on average, and by up to 0.08 eV (20%) for a charged dopant in GaAs. In 5, a longer line changed it by 0.016 eV (1%) on average. In 29 random cases, two searches from different seeds, one twice as wide and neither with exchanges of atoms, gave main values within 0.05 eV in 25. For a vacancy and an interstitial in SiC they differed by 0.6 and 0.7 eV (19 and 66%). In 6 cases the energy at some charge differed by over 0.1 eV, so the other charges and the levels are less sure. On 67 bindings in 14 semiconductors, r²SCAN in VASP differed by 0.024 eV (2%) on average, and at most by 0.18 eV (43%), for Cu in InP. That leaves out five in which VASP ended in another spin state, and those in which it gave no value. In 58 tests of r²SCAN, PBEsol and RPBE on small cells, these settings gave forces within 0.5% of those at 600 eV with the default cores.", "doubts": ["Some of these results are doubtful; see the notes after them."], "charge": {"at_the_core": 1, "in_the_perfect_crystal": 1}, "binding_energy_eV": {"r²SCAN": 3.63, "HSE06": 3.51, "dielectric-dependent r²SCAN hybrid": 3.64}, "agreement": "All find attraction. They span 0.13 eV, or 4% of their mean size.", "by_charge": {"+3": {"r²SCAN at the core": "leaves holes in a band", "r²SCAN in the perfect crystal": "leaves holes in a band"}, "+2": {"r²SCAN at the core": "not calculated", "r²SCAN in the perfect crystal": "7 Si at 2.70–3.36 Å, 1.0 μB, and metastable, as freeing carriers to a band gains 0.78 eV"}, "+1": {"r²SCAN at the core": "13 Si at 2.88–3.34 Å, 0.0 μB", "r²SCAN in the perfect crystal": "10 Si at 2.59–2.85 Å, 0.0 μB", "binding_eV": {"r²SCAN": 3.63, "HSE06": 3.51}}, "0": {"r²SCAN at the core": "leaves electrons in a band", "r²SCAN in the perfect crystal": "8 Si at 2.70–3.19 Å, 1.0 μB"}, "−1": {"r²SCAN at the core": "leaves electrons in a band", "r²SCAN in the perfect crystal": "8 Si at 2.78–3.14 Å, 0.0 μB"}, "−3": {"r²SCAN at the core": "not calculated", "r²SCAN in the perfect crystal": "leaves electrons in a band"}}, "charge_levels": {"about": "Transitions between the charges that count, in eV above the perfect crystal's valence edge, so with no shallow, hydrogen-like ones. HSE06 has only the charges that r²SCAN makes stable in or near its gap, at the core or in the crystal. The core's are given only within the window in which the clean core stays neutral, as judged by the clean array's bands and by opening a bond to trap two carriers.", "r²SCAN": {"crystal's_gap": 0.77, "in_the_perfect_crystal": {"+1/−1": 0.56}, "window": [0.21, 0.54], "at_the_core": "none found", "binding_eV_with_the_Fermi_level_at_the_window's_ends": [3.63, 3.63]}, "HSE06": {"crystal's_gap": 1.15, "in_the_perfect_crystal": {"+1/−1": 0.87}, "window": [0.23, 0.93], "at_the_core": "none found", "binding_eV_with_the_Fermi_level_at_the_window's_ends": [3.51, 3.4]}}, "by_place": {"about": "r²SCAN's binding at each unlike place that it relaxed, with the charge +1 there and in the perfect crystal. ", "columns": ["x from the core's middle (Å)", "y", "the clean site's volume (% over the crystal's)", "nearest atoms", "binding (eV)"], "rows": [[0.0, -0.4, 8.1, "13 Si at 2.88–3.34 Å", 3.63], [0.0, -1.3, 9.2, "11 Si at 2.83–3.35 Å", 3.34], [-0.5, -0.8, 9.0, "13 Si at 3.01–3.76 Å", 2.98], [0.0, 0.0, 5.9, "13 Si at 3.06–3.74 Å", 2.56]]}, "structures_in_r²SCAN": {"about": "Of the main states. Atoms are given in Å from the guest, with z along the line, and at the core y normal to {001}. The crystal's nearest neighbours are 2.36 Å apart. An interstitial's clean site is the six nearest atoms of the clean cell. A Löwdin charge depends on its basis, and suits only a comparison of the two places.", "clean_core": {"period_ang": 3.85, "in_7.70_ang_of_line": {"rings_of_3_4_5_or_7_atoms": {"5": 4, "7": 4}, "atoms_without_their_four_usual_neighbours": {}}, "shortest_and_longest_bonds_ang": {"Si–Si": [2.27, 2.56]}, "least_and_greatest_bond_angle_deg": [96, 129]}, "at_the_core": {"ang_from_the_core's_middle": 0.4, "side": "level with its middle", "clean_site's_Voronoi_volume_percent_over_the_crystal's": 8.1, "electron's_potential_energy_at_the_clean_site_over_the_far_atoms'_eV": -0.17, "nearest_atoms": "13 Si at 2.88–3.34 Å", "host_atoms_that_moved_over_0.3_bonds": 0, "Lowdin_charge_e": 0.82, "moment_added_to_the_cell_muB": 0.0, "charge_correction_eV": 0.07, "atoms": ["K 0.00 0.00 0.00", "Si -2.39 -1.61 0.00", "Si 2.39 -1.61 0.00", "Si -1.23 1.70 2.01", "Si 1.23 1.70 -2.01", "Si 1.23 1.70 2.01", "Si -1.23 1.70 -2.01", "Si 0.00 -2.96 0.00", "Si -2.66 -0.17 -1.94", "Si -2.66 -0.17 1.94", "Si 2.67 -0.17 1.94", "Si 2.67 -0.16 -1.94", "Si 1.69 2.87 0.00", "Si -1.69 2.87 0.00"]}, "in_the_perfect_crystal": {"nearest_atoms": "10 Si at 2.59–2.85 Å", "host_atoms_that_moved_over_0.3_bonds": 0, "Lowdin_charge_e": 0.85, "moment_added_to_the_cell_muB": 0.0, "charge_correction_eV": 0.07, "atoms": ["K 0.00 0.00 0.00", "Si 1.23 -0.87 2.11", "Si 1.23 -0.87 -2.11", "Si -2.44 -0.87 0.00", "Si 0.00 2.59 0.00", "Si -2.32 1.64 0.00", "Si 1.17 1.64 -2.00", "Si 1.17 1.64 2.00", "Si -1.16 -1.65 -2.00", "Si -1.16 -1.65 2.00", "Si 2.32 -1.64 0.00"]}}, "notes_on_the_results": {"doubts": ["So whatever happens over about 5 Å from a core may owe more to the cell than to a lone dislocation."]}, "run_times": ["r²SCAN relaxation of the host alone in the dipole's cell, with a search for lower electronic states, in our DFT code (560 atoms): 302 s on 32 vCPUs (AMD EPYC).", "a search of a defect's sites and shapes, with the learned potential PET-MAD, 2 runs (560 to 576 atoms): 290 to 323 s each on 16 vCPUs (AMD EPYC).", "r²SCAN relaxation of the defect in the dipole's cell, with a search for lower electronic states, in our DFT code, 8 runs (561 atoms): 25 to 107 s each on one H100.", "relaxations with a learned potential, and not DFT, 13 runs (561 to 577 atoms): 8 to 19 s each on one shared H100.", "HSE06 single point of the defect in the dipole's cell, with a search for lower electronic states, in our DFT code (561 atoms): 44 s on one H100.", "HSE06 single point of the host alone in the dipole's cell, with a search for lower electronic states, in our DFT code (560 atoms): 49 s on one H100.", "r²SCAN relaxation of carriers that the clean core traps, in the dipole's cell, with a search for lower electronic states, in our DFT code, 2 runs (560 atoms): 529 to 591 s each on 32 vCPUs (AMD EPYC).", "dielectric-dependent r²SCAN hybrid single point of the defect in the dipole's cell, with a search for lower electronic states, in our DFT code (561 atoms): 58 s on one H100.", "dielectric-dependent r²SCAN hybrid single point of the host alone in the dipole's cell, with a search for lower electronic states, in our DFT code (560 atoms): 56 s on one H200.", "r²SCAN relaxation of the host alone in the perfect supercell, with a search for lower electronic states, in our DFT code (576 atoms): 321 s on 32 vCPUs (AMD EPYC).", "r²SCAN relaxation of the defect in the perfect supercell, with a search for lower electronic states, in our DFT code, 13 runs (577 atoms): 25 to 126 s each on one H100.", "HSE06 single point of the defect in the perfect supercell, with a search for lower electronic states, in our DFT code, 2 runs (577 atoms): 47 to 53 s each on one H100.", "HSE06 single point of the host alone in the perfect supercell, with a search for lower electronic states, in our DFT code (576 atoms): 47 s on one H100.", "dielectric-dependent r²SCAN hybrid single point of the defect in the perfect supercell, with a search for lower electronic states, in our DFT code (577 atoms): 60 s on one H100.", "dielectric-dependent r²SCAN hybrid single point of the host alone in the perfect supercell, with a search for lower electronic states, in our DFT code (576 atoms): 56 s on one H200."]}